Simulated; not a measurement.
{"series": "Core levels after a step on several surfaces: first Hf(NEtMe)₄ binds at X–H and loses NEtMe as HNEtMe; and in this step NH₃ replaces the grafted group's NEtMe with NH₂, releasing HNEtMe", "what_changes": "the surface", "about": "These values are gathered from the members' own records, and the series may have further members that aren't given here. A pair of members is compared in the methods that have both. The methods disagree on it if two put it in opposite orders, each by more than any stated margin, and it's otherwise too close to tell if one is within that margin. Signs are counted likewise. A percentage is null where the mean size is within the margin. Agreement between methods doesn't show that they're right.", "quantities": [{"quantity": "Hf 4f7/2 binding energy from the clean face's vacuum level, in eV", "methods_and_checks": ["Plane-wave PAW DFT in VASP 6.6.1, as the difference of total energies with and without a core hole, corrected on a surface for the hole's periodic images. Each functional takes the same structure, which r²SCAN+rVV10 in our DFT code relaxed, mostly from a learned potential's proposal. Each element's binding energies are tied to one measured line, so the functionals' agreement on their size shows little, and it's their changes between members that test them. The runs have a frozen core, and on our test molecules r²SCAN's 2p shifts of Al, Si, P and S were on average 6 to 7% larger than all-electron PySCF's, by up to 0.6 eV, and some metals' were off by as large a share or more. A small shift whose initial- and final-state parts nearly cancel can be off by a larger one. A member with unlike atoms of an element gives the sort that its note names. Unless the quantity names an element, that atom can be of another element from one member to the next, as the one that binds comes first. Outside metals each face has its own zero, its vacuum level, so a change of binding energy between faces includes that of their potentials, and spectra wouldn't show it as it stands. Members can differ in their site and coverage, and their own records have the known errors."], "members": [{"member": "α-cristobalite SiO₂(101) with 4.9 single silanols per nm²", "note": "4f7/2 of Hf in C6H18HfN3, bonded to 3 N, and to 2 O of the surface; its own record has a doubt; its sort is unchecked against measurements", "r²SCAN": 21.04, "HSE06": 21.04, "PBEsol": 20.73}, {"member": "β-Si₃N₄(0001) with 6.0 NH₂ and 6.0 NH per nm²", "note": "4f7/2 of Hf in C6H18HfN3, bonded to 3 N, and to 2 N of the surface; its sort is unchecked against measurements", "r²SCAN": 19.15, "HSE06": 19.11, "PBEsol": 18.83}], "agreement": {"margin": 0.1, "all methods": {"on_each_member's_sign": {"agree": 2, "disagree": 0}, "on_each_pair's_order": {"agree": 1, "disagree": 0}}, "HSE06 against r²SCAN": {"on_each_member's_sign": {"agree": 2, "disagree": 0}, "on_each_pair's_order": {"agree": 1, "disagree": 0}, "mean_difference": -0.02, "mean_absolute_difference_as_percent_of_the_mean_size": 0.1, "mean_absolute_difference_in_changes_between_members_as_percent_of_their_mean_size": 2.1}, "PBEsol against r²SCAN": {"on_each_member's_sign": {"agree": 2, "disagree": 0}, "on_each_pair's_order": {"agree": 1, "disagree": 0}, "mean_difference": -0.315, "mean_absolute_difference_as_percent_of_the_mean_size": 1.6, "mean_absolute_difference_in_changes_between_members_as_percent_of_their_mean_size": 0.5}}}, {"quantity": "N 1s binding energy from the clean face's vacuum level, in eV", "methods_and_checks": ["Plane-wave PAW DFT in VASP 6.6.1, as the difference of total energies with and without a core hole, corrected on a surface for the hole's periodic images. Each functional takes the same structure, which r²SCAN+rVV10 in our DFT code relaxed, mostly from a learned potential's proposal. Each element's binding energies are tied to one measured line, so the functionals' agreement on their size shows little, and it's their changes between members that test them. The runs have a frozen core, and on our test molecules r²SCAN's 2p shifts of Al, Si, P and S were on average 6 to 7% larger than all-electron PySCF's, by up to 0.6 eV, and some metals' were off by as large a share or more. A small shift whose initial- and final-state parts nearly cancel can be off by a larger one. A member with unlike atoms of an element gives the sort that its note names. Unless the quantity names an element, that atom can be of another element from one member to the next, as the one that binds comes first. Outside metals each face has its own zero, its vacuum level, so a change of binding energy between faces includes that of their potentials, and spectra wouldn't show it as it stands. Members can differ in their site and coverage, and their own records have the known errors."], "members": [{"member": "α-cristobalite SiO₂(101) with 4.9 single silanols per nm²", "note": "1s of N in C6H18HfN3, bonded to 2 H and Hf; its own record has a doubt; its sort is unchecked against measurements", "r²SCAN": 403.44, "HSE06": 403.47, "PBEsol": 403.48}, {"member": "β-Si₃N₄(0001) with 6.0 NH₂ and 6.0 NH per nm²", "note": "1s of N in C6H18HfN3, bonded to 2 H and Hf; its sort is unchecked against measurements", "r²SCAN": 401.23, "HSE06": 401.24, "PBEsol": 401.3}], "agreement": {"margin": 0.1, "all methods": {"on_each_member's_sign": {"agree": 2, "disagree": 0}, "on_each_pair's_order": {"agree": 1, "disagree": 0}}, "HSE06 against r²SCAN": {"on_each_member's_sign": {"agree": 2, "disagree": 0}, "on_each_pair's_order": {"agree": 1, "disagree": 0}, "mean_difference": 0.02, "mean_absolute_difference_as_percent_of_the_mean_size": 0.0, "mean_absolute_difference_in_changes_between_members_as_percent_of_their_mean_size": 0.9}, "PBEsol against r²SCAN": {"on_each_member's_sign": {"agree": 2, "disagree": 0}, "on_each_pair's_order": {"agree": 1, "disagree": 0}, "mean_difference": 0.055, "mean_absolute_difference_as_percent_of_the_mean_size": 0.0, "mean_absolute_difference_in_changes_between_members_as_percent_of_their_mean_size": 1.4}}}, {"quantity": "C 1s binding energy from the clean face's vacuum level, in eV", "methods_and_checks": ["Plane-wave PAW DFT in VASP 6.6.1, as the difference of total energies with and without a core hole, corrected on a surface for the hole's periodic images. Each functional takes the same structure, which r²SCAN+rVV10 in our DFT code relaxed, mostly from a learned potential's proposal. Each element's binding energies are tied to one measured line, so the functionals' agreement on their size shows little, and it's their changes between members that test them. The runs have a frozen core, and on our test molecules r²SCAN's 2p shifts of Al, Si, P and S were on average 6 to 7% larger than all-electron PySCF's, by up to 0.6 eV, and some metals' were off by as large a share or more. A small shift whose initial- and final-state parts nearly cancel can be off by a larger one. A member with unlike atoms of an element gives the sort that its note names. Unless the quantity names an element, that atom can be of another element from one member to the next, as the one that binds comes first. Outside metals each face has its own zero, its vacuum level, so a change of binding energy between faces includes that of their potentials, and spectra wouldn't show it as it stands. Members can differ in their site and coverage, and their own records have the known errors."], "members": [{"member": "α-cristobalite SiO₂(101) with 4.9 single silanols per nm²", "note": "1s of C in C6H18HfN3, bonded to 2 H, N and C; its own record has a doubt; its sort is unchecked against measurements", "r²SCAN": 290.65, "HSE06": 290.69, "PBEsol": 290.66}, {"member": "β-Si₃N₄(0001) with 6.0 NH₂ and 6.0 NH per nm²", "note": "1s of C in C6H18HfN3, bonded to 2 H, N and C; its sort is unchecked against measurements", "r²SCAN": 289.17, "HSE06": 289.19, "PBEsol": 289.21}], "agreement": {"margin": 0.1, "all methods": {"on_each_member's_sign": {"agree": 2, "disagree": 0}, "on_each_pair's_order": {"agree": 1, "disagree": 0}}, "HSE06 against r²SCAN": {"on_each_member's_sign": {"agree": 2, "disagree": 0}, "on_each_pair's_order": {"agree": 1, "disagree": 0}, "mean_difference": 0.03, "mean_absolute_difference_as_percent_of_the_mean_size": 0.0, "mean_absolute_difference_in_changes_between_members_as_percent_of_their_mean_size": 1.4}, "PBEsol against r²SCAN": {"on_each_member's_sign": {"agree": 2, "disagree": 0}, "on_each_pair's_order": {"agree": 1, "disagree": 0}, "mean_difference": 0.025, "mean_absolute_difference_as_percent_of_the_mean_size": 0.0, "mean_absolute_difference_in_changes_between_members_as_percent_of_their_mean_size": 2.0}}}, {"quantity": "shift from the substrate's own line, of a surface atom that the species has changed, in eV", "methods_and_checks": ["Plane-wave PAW DFT in VASP 6.6.1, as the difference of total energies with and without a core hole, corrected on a surface for the hole's periodic images. Each functional takes the same structure, which r²SCAN+rVV10 in our DFT code relaxed, mostly from a learned potential's proposal. Each element's binding energies are tied to one measured line, so the functionals' agreement on their size shows little, and it's their changes between members that test them. The runs have a frozen core, and on our test molecules r²SCAN's 2p shifts of Al, Si, P and S were on average 6 to 7% larger than all-electron PySCF's, by up to 0.6 eV, and some metals' were off by as large a share or more. A small shift whose initial- and final-state parts nearly cancel can be off by a larger one. A member with unlike atoms of an element gives the sort that its note names. Unless the quantity names an element, that atom can be of another element from one member to the next, as the one that binds comes first. Outside metals each face has its own zero, its vacuum level, so a change of binding energy between faces includes that of their potentials, and spectra wouldn't show it as it stands. Members can differ in their site and coverage, and their own records have the known errors."], "members": [{"member": "α-cristobalite SiO₂(101) with 4.9 single silanols per nm²", "note": "1s of surface O bonded to Si, and to Hf of the species; its own record has a doubt; its sort is unchecked against measurements", "r²SCAN": -1.6, "HSE06": -1.6, "PBEsol": -1.54}, {"member": "β-Si₃N₄(0001) with 6.0 NH₂ and 6.0 NH per nm²", "note": "1s of surface N bonded to H and Si, and to Hf of the species; its sort is unchecked against measurements", "r²SCAN": -0.14, "HSE06": -0.13, "PBEsol": -0.13}], "agreement": {"margin": 0.1, "all methods": {"on_each_member's_sign": {"agree": 2, "disagree": 0}, "on_each_pair's_order": {"agree": 1, "disagree": 0}}, "HSE06 against r²SCAN": {"on_each_member's_sign": {"agree": 2, "disagree": 0}, "on_each_pair's_order": {"agree": 1, "disagree": 0}, "mean_difference": 0.005, "mean_absolute_difference_as_percent_of_the_mean_size": 0.6, "mean_absolute_difference_in_changes_between_members_as_percent_of_their_mean_size": 0.7}, "PBEsol against r²SCAN": {"on_each_member's_sign": {"agree": 2, "disagree": 0}, "on_each_pair's_order": {"agree": 1, "disagree": 0}, "mean_difference": 0.035, "mean_absolute_difference_as_percent_of_the_mean_size": 4.0, "mean_absolute_difference_in_changes_between_members_as_percent_of_their_mean_size": 3.4}}}]}